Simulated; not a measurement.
{"material": "amorphous Si₉₃Y₇ oxide", "family": "silicate glasses and oxynitrides", "design": {"base": "Si", "second": "Y", "second_percent": 7, "third": null, "third_percent": 0, "fourth": null, "fourth_percent": 0, "nitrogen": 0}, "nominal_atomic_percent": {"O": 66.27, "Si": 31.37, "Y": 2.36}, "method": "One cell of this glass, which learned potentials quenched from the melt and DFT then relaxed. One cell's values scatter about the glass's. Springs kept the hot anions from pairing. So fast a quench leaves more disorder than a real glass has, and the composition may really crystallise or unmix. VASP then calculated the cells in r²SCAN+rVV10 at one k-point, without spin. A cell counts as relaxed if no force is over 0.15 eV/Å. A learned potential proposes how the ions follow a strain or a field, and directions in which it slides are pinned. That can leave one cell's modulus a fifth too high. The moduli are Voigt's averages, an upper bound. Neighbours are counted within 1.32 times the cation's usual distance to its three nearest anions, and their means are over the cations. The mean bond length averages each kind of bond's median. The formation energy is from the elements' crystals and molecules, whose runs had their own cutoff and k-meshes, with no correction. The electrons' responses are plain r²SCAN's. The spectrum is of independent electrons on a finer mesh, with the empty bands raised by HSE06's shift. Tauc's line is fitted where α is 30,000 to 200,000 per cm, and no gap is given where it ends well below the cells' lowest transitions. The index is at 633 nm, from ε∞ in a finite field, with that spectrum's dispersion.", "check_against_measurements": {"summary": "Against measurements on dense films and bulk glasses of oxides and oxynitrides, this method's mean error, and its root-mean-square error in a change, were: density 1% low and 5% (45 cases); Young's modulus 18% low and 21% (29 cases); index 1% high and 3% (34 cases); dielectric constant κ 3% low and 37% (76 cases); Tauc gap 13% low and 23% (31 cases, and 1 with no value). Over amorphous materials of all sorts, they were 1% high and 2% for 50 bond lengths, and 1% high and 13% for 53 coordination numbers. No formation energy or thermal conductivity was compared.", "properties": {"density": {"bar": "met", "least_change_taken_as_resolved": "12%"}, "Young's modulus": {"bar": "missed, with an error in a change of 21% (23% among films), against a bar of 11% and 64% for predicting no change", "least_change_taken_as_resolved": "26%"}, "refractive index": {"bar": "missed, with an error in a change of 4.1% among films, against a bar of 3.5% and 19% for predicting no change", "least_change_taken_as_resolved": "7%"}, "dielectric constant κ": {"bar": "missed, with an error in a change of 37% (45% among films), against a bar of 15% and 90% for predicting no change", "least_change_taken_as_resolved": "57%"}, "Tauc gap": {"bar": "missed, with an error in a change of 23%, against a bar of 9% and 39% for predicting no change", "least_change_taken_as_resolved": "26%"}, "mean bond length": {"bar": "missed, with an error in a change of 2.7% among films, against a bar of 2% and 22% for predicting no change", "least_change_taken_as_resolved": "4%"}, "mean coordination number": {"bar": "missed, with an error in a change of 13% (15% among films), against a bar of 10% and 69% for predicting no change", "least_change_taken_as_resolved": "17%"}}}, "atoms_in_the_cell": {"O": 65, "Si": 31, "Y": 2}, "density_g_per_cm3": 2.271, "youngs_modulus_gpa": 59.403, "mean_coordination": 4.03, "mean_bond_length_angstrom": 1.655, "formation_energy_ev_per_atom": -3.016, "static_dielectric_constant": 4.112, "refractive_index": 1.47, "tauc_gap_ev": 7.016, "bulk_modulus_gpa": 33.07, "shear_modulus_gpa": 24.739, "electronic_dielectric_constant": 2.137, "hse06_gap_between_levels_at_gamma_ev": 6.467, "failures": [], "structure_from_the_learned_potential": {"cubic_cell_side_angstrom": 11.509, "positions_angstrom": {"O": [[2.692, 2.897, 9.245], [10.222, 1.571, 11.476], [11.489, 11.368, 5.876], [7.273, 5.374, 10.783], [5.305, 2.673, 7.582], [7.944, 4.02, 1.407], [11.408, 4.983, 5.804], [5.766, 2.537, 1.43], [10.464, 9.84, 8.695], [6.36, 8.668, 3.232], [7.977, 9.7, 9.549], [6.815, 6.859, 1.404], [2.009, 7.752, 9.507], [3.941, 9.321, 6.497], [3.963, 11.27, 8.935], [4.217, 2.716, 5.26], [0.961, 3.112, 7.391], [4.935, 1.734, 10.623], [0.966, 0.582, 10.447], [3.354, 4.41, 7.17], [1.743, 3.374, 4.94], [7.919, 1.728, 2.628], [11.32, 6.769, 10.31], [6.901, 6.281, 4.043], [8.781, 7.724, 2.898], [1.86, 6.11, 4.434], [10.943, 9.179, 2.887], [6.361, 7.911, 10.536], [7.05, 10.553, 4.928], [9.021, 10.84, 2.21], [9.098, 0.558, 9.352], [7.807, 0.599, 0.223], [11.173, 0.33, 3.379], [0.755, 1.778, 1.386], [3.272, 1.788, 0.908], [9.155, 0.464, 4.917], [4.588, 10.351, 4.09], [1.448, 5.283, 8.832], [8.48, 10.664, 7.157], [10.912, 2.357, 5.299], [9.805, 4.939, 11.38], [5.121, 0.065, 6.746], [10.918, 6.837, 4.062], [7.289, 1.35, 6.373], [2.616, 1.616, 3.34], [3.634, 7.934, 4.165], [2.369, 0.966, 5.913], [11.343, 10.883, 0.954], [2.094, 10.025, 4.85], [6.514, 3.758, 3.629], [10.825, 6.928, 1.417], [0.567, 7.501, 6.379], [2.122, 3.916, 1.956], [6.418, 0.714, 8.848], [1.977, 5.66, 11.358], [5.636, 9.347, 8.395], [3.132, 6.301, 2.035], [8.254, 2.897, 10.486], [8.864, 7.384, 11.257], [4.124, 4.222, 0.334], [6.442, 11.12, 2.348], [1.737, 10.552, 7.499], [5.707, 10.521, 10.714], [5.797, 4.701, 5.979], [4.401, 5.394, 3.994]], "Si": [[2.864, 5.041, 1.033], [5.249, 0.343, 9.917], [0.461, 6.423, 5.218], [1.401, 6.387, 10.039], [7.308, 6.899, 11.367], [10.225, 6.513, 11.476], [4.647, 3.691, 6.508], [7.805, 0.316, 1.829], [10.622, 10.67, 2.376], [6.136, 10.197, 3.641], [4.536, 2.635, 0.408], [2.774, 2.15, 4.837], [1.55, 11.043, 5.973], [0.113, 0.816, 0.254], [6.444, 9.348, 9.817], [3.584, 9.365, 4.883], [7.029, 3.038, 2.295], [2.148, 2.291, 1.935], [0.431, 3.482, 5.861], [4.604, 10.3, 7.608], [8.825, 1.38, 10.713], [9.06, 10.56, 8.69], [7.983, 11.472, 5.863], [6.044, 1.268, 7.369], [7.227, 7.369, 2.886], [2.158, 3.986, 8.225], [10.384, 7.655, 2.806], [10.692, 0.818, 4.84], [5.925, 5.053, 4.392], [3.221, 6.443, 3.66], [8.329, 4.263, 11.359]], "Y": [[0.638, 8.688, 8.141], [1.957, 0.986, 8.725]]}}, "structure_relaxed_by_dft": {"cubic_cell_side_angstrom": 11.516, "positions_angstrom": {"O": [[2.692, 2.89, 9.246], [10.223, 1.567, 11.486], [11.506, 11.386, 5.876], [7.272, 5.372, 10.802], [5.3, 2.673, 7.6], [7.967, 4.018, 1.414], [11.419, 4.992, 5.799], [5.789, 2.55, 1.406], [10.47, 9.856, 8.689], [6.374, 8.679, 3.244], [7.981, 9.701, 9.557], [6.815, 6.864, 1.413], [2.005, 7.759, 9.508], [3.95, 9.327, 6.493], [3.974, 11.271, 8.94], [4.227, 2.714, 5.27], [0.965, 3.126, 7.388], [4.934, 1.733, 10.618], [0.964, 0.585, 10.447], [3.354, 4.414, 7.175], [1.754, 3.377, 4.942], [7.921, 1.725, 2.635], [11.323, 6.769, 10.319], [6.898, 6.283, 4.047], [8.788, 7.719, 2.903], [1.859, 6.113, 4.43], [10.942, 9.189, 2.89], [6.361, 7.912, 10.549], [7.046, 10.578, 4.923], [9.02, 10.847, 2.204], [9.091, 0.557, 9.355], [7.802, 0.605, 0.22], [11.172, 0.333, 3.376], [0.766, 1.772, 1.376], [3.296, 1.79, 0.919], [9.165, 0.465, 4.934], [4.582, 10.36, 4.086], [1.451, 5.281, 8.848], [8.463, 10.671, 7.164], [10.929, 2.363, 5.291], [9.812, 4.941, 11.388], [5.122, 0.065, 6.752], [10.928, 6.852, 4.068], [7.289, 1.359, 6.38], [2.614, 1.613, 3.344], [3.636, 7.937, 4.167], [2.378, 0.968, 5.919], [11.343, 10.89, 0.949], [2.092, 10.033, 4.85], [6.505, 3.76, 3.625], [10.835, 6.935, 1.421], [0.586, 7.508, 6.385], [2.13, 3.914, 1.953], [6.425, 0.709, 8.854], [1.975, 5.671, 11.37], [5.635, 9.346, 8.405], [3.148, 6.301, 2.037], [8.261, 2.901, 10.49], [8.865, 7.383, 11.272], [4.126, 4.228, 0.328], [6.436, 11.129, 2.342], [1.747, 10.555, 7.502], [5.715, 10.525, 10.725], [5.806, 4.698, 5.988], [4.397, 5.392, 4.013]], "Si": [[2.867, 5.046, 1.032], [5.257, 0.338, 9.924], [0.465, 6.431, 5.219], [1.401, 6.392, 10.047], [7.307, 6.9, 11.381], [10.232, 6.516, 11.488], [4.651, 3.693, 6.522], [7.803, 0.317, 1.826], [10.623, 10.679, 2.372], [6.132, 10.211, 3.641], [4.548, 2.641, 0.396], [2.783, 2.151, 4.841], [1.557, 11.053, 5.977], [0.111, 0.815, 0.249], [6.447, 9.35, 9.826], [3.583, 9.37, 4.881], [7.04, 3.042, 2.296], [2.156, 2.287, 1.934], [0.438, 3.489, 5.859], [4.606, 10.302, 7.614], [8.825, 1.38, 10.716], [9.055, 10.566, 8.691], [7.982, 11.485, 5.868], [6.044, 1.27, 7.378], [7.23, 7.375, 2.896], [2.16, 3.988, 8.231], [10.39, 7.664, 2.81], [10.699, 0.822, 4.84], [5.926, 5.052, 4.4], [3.224, 6.446, 3.663], [8.336, 4.262, 11.369]], "Y": [[0.635, 8.692, 8.148], [1.968, 0.977, 8.735]]}}, "run_times": ["melt and quench on the learned potential PET-MAD-S 1.6 (with VASP's single points, to correct its pressure), 6 runs (98 to 101 atoms): 4,891 to 8,912 s each on 4 vCPUs (AMD EPYC).", "r²SCAN+rVV10 relaxation in VASP, 6 runs (98 to 101 atoms): 317 to 838 s each on 16 vCPUs (AMD EPYC, Intel Xeon).", "r²SCAN response to a field in VASP, 4 runs (98 to 101 atoms): 1,255 to 2,283 s each on 16 vCPUs (AMD EPYC).", "r²SCAN response to a field in VASP (again, by damped steps, as the Born charges had missed their sum rule), 4 runs (98 to 101 atoms): 1,708 to 3,358 s each on 16 vCPUs (AMD EPYC).", "r²SCAN+rVV10 force constants in VASP, 4 runs (98 to 101 atoms): 608 to 1,329 s each on 16 vCPUs (AMD EPYC).", "r²SCAN+rVV10 elastic constants in VASP, 6 runs (98 to 101 atoms): 637 to 2,090 s each on 16 vCPUs (AMD EPYC, Intel Xeon).", "HSE06 levels in VASP, 4 runs (98 to 101 atoms): 142 to 185 s each on 16 vCPUs (AMD EPYC, Intel Xeon).", "r²SCAN optical spectrum in VASP, 4 runs (98 to 101 atoms): 432 to 816 s each on 16 vCPUs (AMD EPYC)."]}